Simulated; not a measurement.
{"material": "amorphous Hf₇₉Al₁₅La₆ oxide", "family": "amorphous high-κ oxides", "design": {"base": "Hf", "second": "Al", "second_percent": 15, "third": "La", "third_percent": 6, "fourth": null, "fourth_percent": 0, "nitrogen": 0}, "nominal_atomic_percent": {"Al": 5.18, "Hf": 27.29, "La": 2.07, "O": 65.46}, "method": "One cell of this glass, which learned potentials quenched from the melt and DFT then relaxed. One cell's values scatter about the glass's. Springs kept the hot anions from pairing. So fast a quench leaves more disorder than a real glass has, and the composition may really crystallise or unmix. VASP then calculated the cells in r²SCAN+rVV10 at one k-point, without spin. A cell counts as relaxed if no force is over 0.15 eV/Å. A learned potential proposes how the ions follow a strain or a field, and directions in which it slides are pinned. That can leave one cell's modulus a fifth too high. The moduli are Voigt's averages, an upper bound. Neighbours are counted within 1.32 times the cation's usual distance to its three nearest anions, and their means are over the cations. The mean bond length averages each kind of bond's median. The formation energy is from the elements' crystals and molecules, whose runs had their own cutoff and k-meshes, with no correction. The electrons' responses are plain r²SCAN's. The spectrum is of independent electrons on a finer mesh, with the empty bands raised by HSE06's shift. Tauc's line is fitted where α is 30,000 to 200,000 per cm, and no gap is given where it ends well below the cells' lowest transitions. The index is at 633 nm, from ε∞ in a finite field, with that spectrum's dispersion.", "check_against_measurements": {"summary": "Against measurements on dense films and bulk glasses of oxides and oxynitrides, this method's mean error, and its root-mean-square error in a change, were: density 1% low and 5% (45 cases); Young's modulus 18% low and 21% (29 cases); index 1% high and 3% (34 cases); dielectric constant κ 3% low and 37% (76 cases); Tauc gap 13% low and 23% (31 cases, and 1 with no value). Over amorphous materials of all sorts, they were 1% high and 2% for 50 bond lengths, and 1% high and 13% for 53 coordination numbers. No formation energy or thermal conductivity was compared.", "properties": {"density": {"bar": "met", "least_change_taken_as_resolved": "12%"}, "Young's modulus": {"bar": "missed, with an error in a change of 21% (23% among films), against a bar of 11% and 64% for predicting no change", "least_change_taken_as_resolved": "26%"}, "refractive index": {"bar": "missed, with an error in a change of 4.1% among films, against a bar of 3.5% and 19% for predicting no change", "least_change_taken_as_resolved": "7%"}, "dielectric constant κ": {"bar": "missed, with an error in a change of 37% (45% among films), against a bar of 15% and 90% for predicting no change", "least_change_taken_as_resolved": "57%"}, "Tauc gap": {"bar": "missed, with an error in a change of 23%, against a bar of 9% and 39% for predicting no change", "least_change_taken_as_resolved": "26%"}, "mean bond length": {"bar": "missed, with an error in a change of 2.7% among films, against a bar of 2% and 22% for predicting no change", "least_change_taken_as_resolved": "4%"}, "mean coordination number": {"bar": "missed, with an error in a change of 13% (15% among films), against a bar of 10% and 69% for predicting no change", "least_change_taken_as_resolved": "17%"}}}, "atoms_in_the_cell": {"Al": 6, "Hf": 27, "La": 2, "O": 66}, "density_g_per_cm3": 8.662, "youngs_modulus_gpa": 129.223, "mean_coordination": 6.143, "mean_bond_length_angstrom": 2.108, "formation_energy_ev_per_atom": -3.661, "static_dielectric_constant": 19.439, "refractive_index": 2.062, "tauc_gap_ev": 5.526, "bulk_modulus_gpa": 138.097, "shear_modulus_gpa": 48.072, "electronic_dielectric_constant": 4.134, "hse06_gap_between_levels_at_gamma_ev": 5.292, "failures": [], "structure_from_the_learned_potential": {"cubic_cell_side_angstrom": 10.726, "positions_angstrom": {"Al": [[1.828, 2.02, 10.068], [9.457, 5.391, 10.606], [9.121, 9.332, 0.824], [10.176, 8.003, 8.664], [8.03, 2.923, 9.574], [8.134, 7.273, 6.349]], "Hf": [[1.769, 9.985, 6.86], [6.422, 1.301, 1.558], [9.595, 4.705, 6.282], [1.37, 6.528, 0.101], [1.117, 9.94, 10.227], [6.402, 7.35, 10.673], [3.893, 7.717, 8.728], [6.735, 10.41, 9.278], [6.688, 4.731, 2.645], [9.558, 6.238, 2.994], [9.218, 10.016, 5.973], [10.698, 2.08, 7.881], [4.706, 4.35, 10.453], [0.96, 6.956, 5.233], [2.509, 4.952, 7.567], [1.279, 3.225, 4.305], [10.163, 2.006, 1.115], [3.726, 1.912, 7.896], [8.547, 2.429, 3.915], [4.658, 7.81, 5.685], [7.142, 8.586, 3.312], [3.98, 9.882, 0.942], [3.176, 2.331, 1.739], [4.517, 3.354, 4.73], [0.757, 9.529, 3.033], [3.587, 0.069, 4.167], [6.157, 0.748, 6.16]], "La": [[3.764, 6.598, 2.633], [6.173, 4.935, 7.438]], "O": [[1.307, 2.842, 0.922], [2.171, 0.674, 8.682], [7.61, 10.644, 7.43], [2.846, 3.714, 5.862], [2.923, 6.979, 4.827], [8.38, 5.753, 7.423], [10.458, 10.558, 1.343], [0.317, 8.583, 6.111], [6.645, 2.765, 3.268], [2.963, 5.436, 0.687], [6.745, 10.351, 2.573], [7.519, 9.182, 0.079], [5.047, 8.185, 1.194], [2.235, 1.49, 3.497], [0.413, 5.045, 4.148], [7.988, 0.933, 5.18], [1.557, 3.196, 8.538], [9.386, 6.482, 5.172], [8.689, 4.389, 2.686], [8.984, 3.058, 8.033], [7.937, 8.688, 5.106], [5.155, 3.14, 1.368], [5.319, 7.859, 3.802], [4.392, 0.774, 2.25], [0.759, 5.624, 6.789], [2.326, 0.525, 0.605], [3.108, 9.046, 10.031], [3.513, 2.566, 10.312], [5.13, 9.865, 5.437], [5.252, 0.686, 8.1], [9.293, 3.607, 10.648], [6.527, 3.813, 9.579], [8.012, 6.268, 0.024], [6.368, 7.074, 6.397], [5.011, 1.46, 4.532], [8.948, 8.365, 7.482], [2.371, 6.359, 9.052], [3.021, 0.91, 6.275], [0.533, 7.571, 3.357], [9.935, 9.115, 10.028], [4.015, 6.253, 7.063], [0.087, 1.322, 9.897], [5.391, 5.039, 4.177], [5.735, 8.602, 9.072], [5.42, 2.752, 6.553], [10.655, 0.311, 7.042], [3.078, 3.81, 3.224], [9.026, 8.321, 2.253], [3.435, 8.79, 7.101], [5.42, 0.259, 0.051], [10.112, 10.298, 4.192], [0.124, 2.954, 6.017], [8.4, 1.632, 1.968], [5.175, 6.198, 9.469], [1.255, 8.344, 0.882], [10.5, 2.444, 3.166], [10.458, 6.394, 9.476], [7.667, 1.325, 10.214], [2.963, 9.397, 2.676], [4.083, 3.948, 8.409], [1.945, 9.805, 4.823], [1.049, 8.831, 8.498], [7.516, 6.554, 3.071], [8.163, 3.835, 5.301], [10.584, 5.748, 1.228], [5.647, 5.646, 1.19]]}}, "structure_relaxed_by_dft": {"cubic_cell_side_angstrom": 10.658, "positions_angstrom": {"Al": [[1.838, 3.556, 10.25], [9.41, 5.432, 10.546], [9.36, 9.039, 0.551], [10.091, 7.963, 8.287], [8.028, 2.846, 9.487], [8.126, 7.299, 6.074]], "Hf": [[1.973, 9.92, 7.073], [6.307, 1.302, 1.543], [9.74, 4.772, 6.04], [1.37, 6.779, 10.636], [0.973, 10.388, 10.074], [6.377, 7.278, 0.014], [3.766, 7.584, 8.764], [6.646, 10.363, 9.252], [6.653, 4.921, 2.693], [9.602, 6.248, 2.926], [9.011, 10.124, 5.882], [0.019, 2.051, 7.865], [4.719, 4.248, 10.352], [1.041, 7.377, 5.239], [2.524, 5.0, 7.293], [1.182, 2.986, 4.21], [9.952, 2.039, 1.103], [3.606, 1.995, 7.823], [8.35, 2.584, 3.875], [4.669, 7.669, 5.681], [7.033, 8.587, 3.127], [4.039, 9.537, 0.837], [3.101, 1.939, 1.616], [4.547, 3.285, 4.602], [0.839, 9.549, 2.785], [3.559, 10.498, 4.18], [6.001, 0.745, 6.128]], "La": [[3.564, 6.597, 2.671], [6.332, 4.851, 7.339]], "O": [[1.207, 2.795, 1.07], [1.926, 0.919, 8.438], [7.422, 10.589, 7.386], [2.853, 3.496, 5.885], [2.906, 6.705, 4.924], [8.537, 5.828, 7.231], [10.207, 10.625, 1.258], [0.721, 8.258, 7.069], [6.394, 2.974, 3.393], [2.627, 5.004, 0.291], [6.993, 10.48, 2.626], [7.7, 8.942, 10.391], [5.605, 8.355, 1.487], [1.956, 0.936, 3.338], [0.281, 4.753, 4.033], [7.882, 1.052, 5.154], [1.312, 3.624, 8.547], [9.566, 6.678, 5.028], [8.648, 4.438, 2.642], [8.864, 2.902, 7.925], [7.795, 8.751, 4.958], [4.967, 2.924, 1.277], [5.189, 7.808, 3.778], [4.387, 0.453, 2.27], [0.861, 5.707, 6.484], [2.385, 0.174, 0.739], [3.244, 7.642, 0.3], [3.291, 2.53, 10.177], [5.134, 9.732, 5.395], [5.107, 0.753, 8.077], [9.276, 3.671, 10.485], [6.511, 3.732, 9.522], [7.907, 6.099, 0.353], [6.413, 6.982, 6.325], [4.893, 1.347, 4.431], [8.851, 8.455, 7.181], [2.153, 6.36, 8.812], [3.068, 0.782, 6.169], [0.763, 7.481, 3.222], [10.041, 9.262, 9.493], [4.125, 6.212, 7.125], [10.483, 1.439, 9.811], [5.178, 5.127, 4.108], [5.278, 8.756, 9.513], [5.411, 2.761, 6.437], [10.609, 0.241, 6.957], [2.993, 3.335, 3.214], [8.928, 8.201, 2.076], [3.654, 8.724, 7.126], [5.321, 0.287, 0.064], [10.248, 9.782, 4.32], [0.15, 2.93, 5.984], [8.127, 2.09, 1.854], [5.253, 6.146, 9.404], [0.685, 8.562, 0.817], [10.266, 2.186, 3.216], [10.254, 6.58, 9.424], [7.587, 1.272, 10.174], [2.951, 9.068, 2.636], [4.034, 3.959, 8.356], [2.056, 9.267, 5.038], [2.222, 9.127, 9.099], [7.542, 6.559, 3.312], [8.084, 4.03, 5.228], [10.647, 5.774, 1.139], [5.404, 5.606, 1.24]]}}, "run_times": ["melt and quench on the learned potential PET-MAD-S 1.6 (with VASP's single points, to correct its pressure), 6 runs (99 to 101 atoms): 4,945 to 6,942 s each on 4 vCPUs (AMD EPYC).", "r²SCAN+rVV10 relaxation in VASP, 6 runs (99 to 101 atoms): 464 to 2,677 s each on 16 vCPUs (AMD EPYC, Intel Xeon).", "r²SCAN response to a field in VASP, 4 runs (99 to 101 atoms): 1,225 to 2,979 s each on 16 vCPUs (AMD EPYC, Intel Xeon).", "r²SCAN+rVV10 force constants in VASP, 4 runs (99 to 101 atoms): 698 to 1,375 s each on 16 vCPUs (AMD EPYC, Intel Xeon).", "r²SCAN+rVV10 elastic constants in VASP, 6 runs (99 to 101 atoms): 1,006 to 2,261 s each on 16 vCPUs (AMD EPYC, Intel Xeon).", "HSE06 levels in VASP, 4 runs (99 to 101 atoms): 213 to 366 s each on 16 vCPUs (AMD EPYC, Intel Xeon).", "r²SCAN optical spectrum in VASP, 4 runs (99 to 101 atoms): 572 to 962 s each on 16 vCPUs (AMD EPYC, Intel Xeon).", "r²SCAN response to a field in VASP (again, by damped steps, as the Born charges had missed their sum rule) (101 atoms): 3,316 s on 16 vCPUs (AMD EPYC)."]}